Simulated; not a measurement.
{"formula": "WMo", "space_group": "Fd-3m", "property": "dilute substitutional solute", "of": {"solute": "Fe"}, "method": {"name": "r²SCAN supercell, relaxed in a fixed cell and corrected for its strain", "program": "dft", "known_error": "In pure non-magnetic metals, plain r²SCAN missed 22 measured heats of solution by 0.13 eV on average and up to 0.5, 32 changes of volume by 0.6 Å³ and up to 3.8, with transition metals' the worst, and 18 bindings with a vacancy by 0.07 eV and up to 0.2, and all three heats at saturation were 0.3 to 0.7 eV too high; no compound was checked."}, "notes": ["One atom of Fe took the place of one of Mo or W in a supercell of 64 atoms that repeats every 10.9 Å, and the atoms were relaxed in the fixed cell. Each of two unlike sites was calculated.", "No site between the atoms was calculated. Each relaxation kept its starting symmetry, so a lower form with less would have been missed. Zero-point motion and the entropy of vibrations are left out.", "The values leave out spin–orbit coupling."], "structure": {"origin_choice": 2, "cell": {"a": 6.32}, "sites": [["W", "8a", 0.125, 0.125, 0.125], ["Mo", "8b", 0.375, 0.375, 0.375]], "relaxed_in": "r²SCAN", "starting_structure": "an ordered model of a disordered alloy, made by putting other elements into a structure from the Materials Project or the Crystallography Open Database and relaxing it with the learned potential PET-OMat"}, "values": {"replaces": "Mo", "heat_of_solution_from_its_element_eV": 0.67, "chemical_potential_of_the_replaced_atom_for_that_heat_from_its_element_eV": 0.0, "heat_of_solution_at_saturation_eV": 0.67, "change_of_volume_Å3_per_solute_atom": -2.8, "solute_moment_μB": 2.9}, "ground_state": {"method": "r²SCAN", "program": "dft", "energy_above_hull_meV_per_atom": 7, "magnetic_order": "none"}, "notes_on_the_results": {"notes": ["Its heat of solution on Mo is 0.67 eV, counted from ferromagnetic bcc Fe (space group Im-3m). That is for the growth of the host that favours the solute most, with a chemical potential, counted from the element at 0 K, of 0.00 eV for Mo, in equilibrium with solid W₇Mo from Alexandria. It would be 0.69 eV on W, in the growth that favours each. None of the compounds of Fe that were calculated would form first in that growth, so the heat at saturation is the same. The higher that is, the less dissolves. r²SCAN puts the magnetic metal Fe too low in energy beside many of its compounds, so a heat that is counted from it may be some tenths of an eV too high, above all where the solute loses its moment.", "Relaxing moves the nearest atoms: 10 W by 0.02 Å inwards on average; 4 Mo by 0.01 Å inwards on average. By the cell's stress and the host's bulk modulus, each atom of Fe would shrink the crystal by 2.8 Å³, or 18% of a mean atom's volume. The Fe has a moment of 2.94 μB. A real solute's may fluctuate or be screened, which this calculation can't show, and its size and heat depend on it. The cell has a net moment of 3.19 μB, along the solute's.", "The remaining notes are on the crystal's structure and ground state.", "The crystal lies 7 meV per atom above another structure of this formula, one from OQMD in space group Pm-3m."]}, "run_times": {"this_property": ["Choice of a supercell: 4 s on 16 vCPUs (AMD EPYC).", "r²SCAN single point, 3 runs (4 atoms, 3,456 k-points): 6 to 9 s each on 4 vCPUs (AMD EPYC), summing to 24 s.", "r²SCAN single point, 4 runs (64 atoms, spin-polarised): from 48 s (3×3×3 k-mesh) to 3.2 min (6×6×6 k-mesh) on 16 vCPUs (AMD EPYC), summing to 8.0 min.", "r²SCAN relaxation in a fixed cell, 6 runs (64 atoms, 3×3×3 k-mesh): from 25 s (2 steps) to 97 s (spin-polarised, 5 steps) on 16 vCPUs (AMD EPYC), summing to 5.7 min.", "Together these used 3.7 vCPU-hours.", "Its runs, timed or not, include those on the perfect crystal, but not any shared ones behind its elements' energies and its competing phases."]}}